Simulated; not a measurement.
{"formula": "CuAu8Al2", "space_group": "P-1", "property": "Mössbauer parameters", "of": {"nucleus": "197Au"}, "method": {"name": "r²SCAN", "program": "dft", "known_error": "Those of linear gold(I) were 11 to 38% too small, and those of square-planar gold(III) up to 1.9 mm/s off, most of all where the measured one is near zero."}, "notes": ["Spin–orbit coupling is left out, which can move the gradients at and beside Au. In our tests it moved some heavy elements' by next to nothing, and Bi's in Bi₂Se₃ by over half.", "Where the asymmetry is near 1, the signs and Vzz's axis say little."], "values": {"sites": {"Au1": {"isomer_shift_mm_per_s": null, "quadrupole_splitting_mm_per_s": 1.84, "Vzz_1e21_V_per_m2": 15.8, "asymmetry": 0.8, "Vzz_axis": "at 35° to its shortest bond (to Al)"}, "Au2": {"isomer_shift_mm_per_s": null, "quadrupole_splitting_mm_per_s": -1.27, "Vzz_1e21_V_per_m2": -10.6, "asymmetry": 0.91, "Vzz_axis": "towards a neighbouring Au"}, "Au3": {"isomer_shift_mm_per_s": null, "quadrupole_splitting_mm_per_s": 0.96, "Vzz_1e21_V_per_m2": 8.61, "asymmetry": 0.59, "Vzz_axis": "at 57° to its shortest bond (to Al)"}, "Au4": {"isomer_shift_mm_per_s": null, "quadrupole_splitting_mm_per_s": -0.93, "Vzz_1e21_V_per_m2": -8.74, "asymmetry": 0.22, "Vzz_axis": "towards a neighbouring Au"}}}, "structure": {"cell": {"a": 4.827, "b": 5.98, "c": 7.419, "alpha": 109.3, "beta": 108.28, "gamma": 95.88}, "sites": [["Cu", "1a", 0, 0, 0], ["Au", "2i", 0.1747, 0.9552, 0.373], ["Au", "2i", 0.2175, 0.436, 0.33], ["Au", "2i", 0.2919, 0.6452, 0.0403], ["Au", "2i", 0.3707, 0.8654, 0.767], ["Al", "2i", 0.2616, 0.3753, 0.6727]], "relaxed_in": "r²SCAN", "starting_structure": "a calculated one from the Alexandria database"}, "ground_state": {"method": "r²SCAN", "program": "dft", "energy_above_hull_meV_per_atom": 31, "magnetic_order": "none"}, "notes_on_the_results": {"notes": ["The parameters are for atoms at rest. Velocities are for the γ ray of 77.3 keV. The splitting has the sign of eQVzz, for the ground level's tabulated quadrupole moment Q of +547 mb (Stone, IAEA, INDC(NDS)-0833, 2021). A site's number counts its element's sites in the structure's order.", "At Au1 the isomer shift comes out as +1.57 mm/s.", "At Au2 the isomer shift comes out as +1.71 mm/s.", "At Au3 the isomer shift comes out as +1.73 mm/s.", "At Au4 the isomer shift comes out as −0.32 mm/s.", "By Löwdin's projections in the DFT code, Au1's d orbitals hold 9.70 electrons, and dxy + dx²−y² − (dxz + dyz)/2 − dz² is +0.03, with z along the axis of Vzz; Au2's d orbitals hold 9.68 electrons, and dxy + dx²−y² − (dxz + dyz)/2 − dz² is +0.02, with z along the axis of Vzz; Au4's d orbitals hold 9.75 electrons, and dxy + dx²−y² − (dxz + dyz)/2 − dz² is +0.02, with z along the axis of Vzz. These counts move charge from anions to cations, so they compare only between sites with like neighbours, and to about 0.03 electron. A positive imbalance makes Vzz more positive, but uneven p orbitals, which aren't counted, often outweigh it.", "The isomer shift is against a source in Pt, from the density at the nucleus by a straight line that is fitted to the measured shifts of 12 sites. It misses those by nearly a fifth of their range, so the shift isn't given as a value."]}, "run_times": {"this_property": ["r²SCAN single point with electric field gradients (11 atoms, 1,144 k-points): 1.9 min on 16 vCPUs (Intel Xeon).", "r²SCAN single point with electric field gradients on a coarser k-mesh as a check (11 atoms, 560 k-points): 49 s on 16 vCPUs (Intel Xeon).", "r²SCAN single point (11 atoms, 560 k-points): 42 s on 16 vCPUs (AMD EPYC).", "Together these used 54 vCPU-minutes."]}}